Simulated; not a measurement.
{"formula": "GeTe", "space_group": "R3m", "property": "point defect", "of": {"defect": "In on Ge's site"}, "method": {"name": "r²SCAN+rVV10 supercell at one k-point, searched from several starting structures in PBEsol, corrected for its size, and set against HSE06's band edges, with the energies of the states that are stable or nearly so from a larger supercell of 100 atoms", "program": "VASP 6.6.1, with our DFT code for the band edges and the permittivity, and pydefect 0.10.1 for the correction", "known_error": "Twenty donors' levels were 0.15 eV from measured ones on average, but the seven deeper than 0.1 eV were 0.4 off and the worst 1.4; formation energies were 0.5 eV off for Schottky and Frenkel pairs, nearly all in halides, and a like calculation of neutral oxygen vacancies was 0.8 eV off; those tests had no larger supercell. This method failed a later check on impurities in Ge, which was that check's only host with a gap under 1 eV. It missed 7 of 21 measured levels, and we allowed at most a fifth. With each missed one put at a band edge, it was off by 24% of the gap on average, and a guess of mid-gap by 23%. That leaves out 9 more, which it hadn't settled or hadn't been run for."}, "notes": ["Charges from +1 to −1 were calculated, in a supercell of 50 atoms whose images lie 10.8 Å apart. There, at one mean-value k-point, away from Γ, VASP relaxed 17 defect structures with PBEsol, and then, with r²SCAN+rVV10, the best at each charge that the defect held. A relaxation stops, often at its first step in the second functional, once it is predicted to gain under 4 meV more in the first or 8 meV in the second, and that gain is counted. One that runs out of steps may have up to 50 meV left. The size correction (after Kumagai and Oba) uses a static permittivity of 39 to 104 by axis.", "Only the nearest neighbours are listed, so longer bonds may be left out.", "The remaining notes are on the crystal's structure and ground state.", "A real form can lie above another if it is made at high pressure or temperature. DFT can also misrank two forms, as r²SCAN puts rutile above anatase, and hcp Co above bcc.", "Without spin–orbit coupling, a narrow gap in r²SCAN+rVV10 of a compound of Sb, Te, Hg or Tl can be too wide as well as too narrow."], "caution": "Some of these results are doubtful; see the notes after them.", "values": {"host_band_gap_eV": 0.73, "stable_charges": [0, -1], "further_charges_may_be_stable": true, "transition_levels": [{"charges": "0/-1", "above_valence_band_eV": 0.09, "below_conduction_band_eV": 0.63}], "formation_energy_with_fermi_level_at_valence_band_top_eV": {"0": 0.84, "-1": 0.94}, "formation_energy_with_fermi_level_in_mid_gap_eV": 0.58, "growth_for_these_energies": {"favours_the_defect": "most", "chemical_potentials_from_elements_at_0_K_eV": {"In": -1.06, "Ge": 0.0}, "in_equilibrium_with": ["elemental Ge", "solid InGeTe₃ (structure by analogy)"]}, "unpaired_electrons": {"0": 1, "-1": 0}}, "structure": {"cell": {"a": 4.172, "c": 10.81}, "sites": [["Ge", "3a", 0, 0, 0], ["Te", "3a", 0, 0, 0.4677]], "relaxed_in": "r²SCAN+rVV10", "starting_structure": "a calculated one from the Materials Project"}, "ground_state": {"method": "r²SCAN+rVV10", "program": "our DFT code", "energy_above_hull_meV_per_atom": 24, "magnetic_order": "none"}, "notes_on_the_results": {"notes": ["Aligned by the mean electrostatic potential, HSE06's valence-band top lies 0.09 eV below r²SCAN+rVV10's, and its conduction-band bottom 0.12 eV above r²SCAN+rVV10's, whose gap is 0.52 eV with the supercell's settings. These values leave out spin–orbit coupling, which narrows the ground state's gap by 0.08 eV. Unless it is said below, a deep level stays put while those edges move, so its depth changes by that edge's shift.", "With r²SCAN+rVV10, VASP also relaxed the states that are stable or nearly so in a larger supercell, of 100 atoms whose images lie 14.0 Å apart, and corrected them likewise. That changed their energies by −0.02 eV at +1, +0.01 eV at 0 and +0.07 eV at −1. The results include those changes, while the structures and any other state's energy are the first cell's. Counting from the valence-band top, the first cell alone gave (0/−1) at 0.03 eV.", "At a charge of 0 the hole has a wide orbital made of the band's own states, so that hole's energy is counted from the valence-band top, and moves with it from r²SCAN to HSE06.", "At a charge of −1, it has 6 Te at 3.04 to 3.17 Å, where Ge had 6 Te at 2.81 to 3.23 Å. At a charge of 0, with one unpaired electron, it has 6 Te at 2.95 to 3.18 Å, where Ge had 6 Te at 2.81 to 3.23 Å.", "These further numbers aren't settled. A state at a charge of +1 isn't counted, since a carrier is too loosely held for this method to be trusted on its energy. If it is counted, then by r²SCAN+rVV10's own states, at +1, 0 and −1, (+1/0) lies 0.01 eV above the valence-band top. A carrier in a wide orbital is counted from its band edge there, and moves with it from r²SCAN to HSE06. The energy of so spread a hole depends on the cell. At its one k-point, the perfect crystal's highest filled level lies 0.41 eV below the valence-band top.", "The functionals r²SCAN+rVV10, HSE06 and DD-RSH-CAM agree that this defect can turn negative (an acceptor level), and that it is stable at a charge of 0 and −1. A level counts here however deep it is, and needn't dope the crystal. Further charges may be stable in each. No level has a value in two of them. These results aren't independent: each hybrid starts from r²SCAN+rVV10's structures and spins and tries no other charge, and r²SCAN+rVV10 takes HSE06's band edges.", "Across a series of dopants on Ge's site in this crystal, r²SCAN+rVV10 and HSE06 agree on the trend of the levels that both give as values. Among 13 dopants, 33 pairs of those levels have the same charges and lie at least 5% of the gap apart in some functional, and both put 33 of these pairs in the same order. That leaves out any level that one of them doesn't settle, on which they may agree less. On whether a dopant can turn positive, negative, both or neither anywhere in the gap, they agree for 17 of the 21 whose stable charges both give. DD-RSH-CAM has too few of those levels to be compared.", "The remaining notes are on the crystal's structure and ground state.", "The crystal lies 24 meV per atom above another structure of this formula, one from Alexandria in space group R-3m, whose strongest bonds, judged by their lengths, form layers."]}, "run_times": {"this_property": ["Our DFT code, r²SCAN single point, 2 runs (2 atoms): 4 s (9×9×9 k-mesh) and 7 s (196 k-points) on 4 vCPUs (Intel Xeon).", "Our DFT code, r²SCAN single point with band energies, 4 runs (2 atoms): from 4 s (432 k-points, bands at 45 k-points) to 12 s (432 k-points, bands at 249 k-points) on 4 vCPUs, summing to 24 s.", "Our DFT code, HSE06 single point with band energies (2 atoms, 7×7×7 k-mesh, bands at 8 k-points): 24 s on 16 vCPUs (AMD EPYC).", "Our DFT code, r²SCAN DFPT Γ-point phonons, permittivity and Born charges with their ground state (2 atoms, 9×9×9 k-mesh, 18×18×18 k-mesh for the density and further k-points of its own for the field's response): 2.0 min on 4 vCPUs (AMD EPYC).", "pydefect, finite-size charge corrections, 19 runs: 2 to 3 s each on 4 vCPUs, summing to 39 s.", "Its runs, timed or not, include those on the perfect crystal, and any on an element, but not those behind its hull of competing phases."]}}